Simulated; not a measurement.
{"formula": "YPd2Ga", "space_group": "R-3m", "property": "orbital make-up of the electronic states", "method": {"name": "r²SCAN, with Löwdin's projections of the states", "program": "our DFT code", "known_error": "In our tests on 61 crystals, our DFT code and VASP agreed within 0.05 eV on a centre and 1 point on a share nine times in ten, but another choice of orbitals often changes a share by 10 to 60% of itself, and typically moves a centre by 0.1 eV, or by 0.3 for an early metal's d and 0.7 for a metal's p."}, "notes": ["Our DFT code projects the states on free atoms' orbitals, made orthogonal by Löwdin's method, and our own script averages over energy, so counts and shares are approximate.", "A shell's centre is the mean energy of the middle 80% of its filled states, over all its element's atoms, and its marks are the means around their 10% and 90% points. Its count includes its share of the bonds, so a formally empty shell has one too.", "Energies are from the Fermi level, and states are counted down to −12 eV, or −17 for Y 4d, Ga 4s and Ga 4p. A shell may have gaps between its marks, so its centre is a mean and needn't be a level. Weight in a distant band can pull a mark far out, and the centre too.", "Densities of states are of both spins, and are converged to about 5%, except beside narrow peaks and in dips. Those at the Fermi level are averaged over about 0.1 eV, so beside a steep edge they take in its tail.", "The rest of the states lies in shells that aren't named, such as most elements' outer s, or in no orbital, as between the atoms. Most metals' empty p shells aren't projected on, so their neighbours' counts and shares take in part of that weight.", "The d shell of Y is wide enough to take in part of the neighbours' states, so its weight in the filled states and at the Fermi level can be too high."], "caution": "The crystal's structure or ground state is in some doubt; see the notes after the results.", "values": {"filled_shells": {"Y 4d": {"electrons_per_atom": 1.9, "centre_eV": -2.66, "lower_mark_eV": -6.0, "upper_mark_eV": -0.4}, "Pd 4d": {"electrons_per_atom": 9.3, "centre_eV": -3.44, "lower_mark_eV": -4.8, "upper_mark_eV": -2.2}, "Ga 4s": {"electrons_per_atom": 1.2, "centre_eV": -6.91, "lower_mark_eV": -8.2, "upper_mark_eV": -1.9}, "Ga 4p": {"electrons_per_atom": 2.3, "centre_eV": -3.01, "lower_mark_eV": -5.2, "upper_mark_eV": -0.4}}, "states_at_the_fermi_level_per_eV_per_atom": 0.49, "mean_states_per_eV_per_atom_in_ranges_from_the_fermi_level": {"−1.5 to 0 eV": 0.41, "−0.3 to 0 eV": 0.44, "0 to 0.3 eV": 0.5, "0 to 1.5 eV": 0.5}, "shares_at_the_fermi_level_percent": {"Ga 4p": 35, "Y 4d": 28, "Pd 4d": 20, "Ga 4s": 2, "the rest": 15}, "states_at_the_fermi_level_per_eV_per_atom_of_its_element": {"Y 4d": 0.55, "Pd 4d": 0.2, "Ga 4s": 0.041, "Ga 4p": 0.68}}, "structure": {"cell": {"a": 4.394, "c": 13.416}, "sites": [["Y", "3a", 0, 0, 0], ["Pd", "6c", 0, 0, 0.2151], ["Ga", "3b", 0, 0, 0.5]], "relaxed_in": "r²SCAN", "starting_structure": "a calculated one from the Alexandria database"}, "ground_state": {"method": "r²SCAN", "program": "our DFT code", "energy_above_hull_meV_per_atom": 57, "magnetic_order": "none"}, "notes_on_the_results": {"notes": ["Within 1.5 eV of the Fermi level the density of states, per eV and atom and averaged over about 0.1 eV, is highest (0.64) at +1.25 eV. Within 1.5 eV of the Fermi level it is lowest (0.30) at −1.10 eV.", "The remaining notes are on the crystal's structure and ground state.", "The crystal lies 57 meV per atom above another structure of this formula, one from the Materials Project in space group Pnma."]}, "run_times": {"this_property": ["Our DFT code, r²SCAN single point with density of states (4 atoms, 10×10×10 k-mesh, 18×18×18 k-mesh for the density of states): 45 s on 4 vCPUs (Intel Xeon)."]}}